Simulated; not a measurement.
{"formula": "Sc6P3Se2S", "space_group": "C2/m", "property": "orbital make-up of the electronic states", "method": {"name": "r²SCAN, with Löwdin's projections of the states", "program": "our DFT code", "known_error": "In our tests on 61 crystals, our DFT code and VASP agreed within 0.05 eV on a centre and 1 point on a share nine times in ten, but another choice of orbitals often changes a share by 10 to 60% of itself, and typically moves a centre by 0.1 eV, or by 0.3 for an early metal's d and 0.7 for a metal's p."}, "notes": ["Our DFT code projects the states on free atoms' orbitals, made orthogonal by Löwdin's method, and our own script averages over energy, so counts and shares are approximate.", "A shell's centre is the mean energy of the middle 80% of its filled states, over all its element's atoms, and its marks are the means around their 10% and 90% points. Its count includes its share of the bonds, so a formally empty shell has one too.", "Energies are from the Fermi level, and states are counted down to −17 eV. A shell may have gaps between its marks, so its centre is a mean and needn't be a level. Weight in a distant band can pull a mark far out, and the centre too.", "Densities of states are of both spins, and are converged to about 5%, except beside narrow peaks and in dips. Those at the Fermi level are averaged over about 0.1 eV, so beside a steep edge they take in its tail.", "The rest of the states lies in shells that aren't named, such as most elements' outer s, or in no orbital, as between the atoms. Most metals' empty p shells aren't projected on, so their neighbours' counts and shares take in part of that weight.", "The d shell of Sc is wide enough to take in part of the neighbours' states, so its weight in the filled states and at the Fermi level can be too high.", "These states are calculated without spin–orbit coupling, which would split Se 4p."], "structure": {"cell": {"a": 16.552, "b": 3.766, "c": 7.612, "beta": 104.05}, "sites": [["Sc", "4i", 0.161, 0, 0.0975], ["Sc", "4i", 0.1684, 0, 0.569], ["Sc", "4i", 0.4945, 0, 0.7545], ["P", "2a", 0, 0, 0], ["P", "4i", 0.3326, 0, 0.6653], ["Se", "4i", 0.3337, 0, 0.1664], ["S", "2c", 0, 0, 0.5]], "relaxed_in": "r²SCAN", "starting_structure": "a calculated one from the Alexandria database"}, "values": {"filled_shells": {"Sc 3d": {"electrons_per_atom": 1.9, "centre_eV": -3.39, "lower_mark_eV": null, "upper_mark_eV": -0.4}, "P 3p": {"electrons_per_atom": 4.1, "centre_eV": -3.58, "lower_mark_eV": -5.4, "upper_mark_eV": -2.6}, "Se 4p": {"electrons_per_atom": 4.8, "centre_eV": -4.72, "lower_mark_eV": -6.1, "upper_mark_eV": -3.2}, "S 3p": {"electrons_per_atom": 4.9, "centre_eV": -5.02, "lower_mark_eV": -6.1, "upper_mark_eV": -3.6}}, "states_at_the_fermi_level_per_eV_per_atom": 0.38, "mean_states_per_eV_per_atom_in_ranges_from_the_fermi_level": {"−1.5 to 0 eV": 0.17, "−0.3 to 0 eV": 0.34, "0 to 0.3 eV": 0.41, "0 to 1.5 eV": 0.71}, "shares_at_the_fermi_level_percent": {"Sc 3d": 85, "P 3p": 4, "Se 4p": 3, "S 3p": 1, "the rest": 6}, "states_at_the_fermi_level_per_eV_per_atom_of_its_element": {"Sc 3d": 0.65, "P 3p": 0.056, "Se 4p": 0.072, "S 3p": 0.062}}, "ground_state": {"method": "r²SCAN", "program": "our DFT code", "energy_above_hull_meV_per_atom": 13, "magnetic_order": "none"}, "notes_on_the_results": {"notes": ["Part of Sc 3d lies far down, among the s bands, which pull its lower mark down to −8.5 eV, so that isn't given as a value.", "Within 1.5 eV of the Fermi level the density of states, per eV and atom and averaged over about 0.1 eV, is highest (1.38) at the upper end of that range. Within 1.5 eV of the Fermi level it is lowest (0.013) at the lower end of that range."]}, "run_times": {"this_property": ["Our DFT code, r²SCAN single point with density of states (12 atoms, 500 k-points, 2,916-point k-mesh for the density of states): 81 s on 16 vCPUs (AMD EPYC)."]}}